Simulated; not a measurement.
{"formula": "Ba3TeSe2", "space_group": "P-3m1", "property": "spin–orbit splittings at the band edges", "method": {"name": "r²SCAN with spin–orbit coupling", "program": "dft", "known_error": "In our tests on 11 semiconductors with no atom heavier than tellurium, r²SCAN's split-off energies were typically 5% under the measured ones (in Carrier and Wei, arXiv:cond-mat/0403409), while its gaps are usually too narrow, and its spin splittings have had only one test against measurement (Sakano et al., arXiv:1205.3005)."}, "notes": ["The bands, and so the gap, were made self-consistent with spin–orbit coupling, with no atom moved.", "The crystal has an inversion, which with time reversal keeps every level twofold, so no band's spins are split.", "The remaining notes are on the crystal's structure and ground state.", "The gap in r²SCAN+rVV10 is typically 20 to 30% too narrow, by our tests.", "With spin–orbit coupling a gap in r²SCAN+rVV10 is usually too narrow, so it needn't be nearer the real one than the gap without."], "structure": {"cell": {"a": 4.763, "c": 11.7}, "sites": [["Ba", "1a", 0, 0, 0], ["Ba", "2d", "1/3", "2/3", 0.3199], ["Te", "1b", 0, 0, 0.5], ["Se", "2d", "1/3", "2/3", 0.8399]], "relaxed_in": "r²SCAN+rVV10", "starting_structure": "a calculated one from the Open Quantum Materials Database"}, "values": {"r²SCAN_gap_without_the_coupling_eV": 2.02, "r²SCAN_gap_with_the_coupling_eV": 1.8, "valence_top_at": "Γ", "conduction_bottom_at": "M", "valence_split_off_energy_eV": 0.62, "valence_spin_splitting_meV": 0, "valence_spin_splitting_coefficient_α_eV_Å": 0, "conduction_spin_splitting_meV": 0, "conduction_spin_splitting_coefficient_α_eV_Å": 0}, "ground_state": {"method": "r²SCAN+rVV10", "program": "dft", "energy_above_hull_meV_per_atom": 11, "magnetic_order": "none"}, "notes_on_the_results": {"notes": ["Without the coupling, the valence edge at Γ has three levels within 198 meV. With it, the second pair of levels there lies 159 meV lower than the first, and the third 721 meV lower. That fits one threefold level which the crystal field has split, with a split-off energy of 619 meV, though the levels' orbitals weren't examined.", "Without the coupling, the conduction edge isn't a threefold level that lies clear of the other bands, so it gets no split-off energy."]}, "run_times": {"this_property": ["r²SCAN single point, 2 runs (6 atoms): 6 s (50 k-points) and 7 s (243 k-points) on 4 vCPUs (AMD EPYC).", "r²SCAN single point with band energies, 2 runs (6 atoms, 50 k-points): 8 s (bands at 20 k-points) and 11 s (bands at 52 k-points) on 4 vCPUs (AMD EPYC).", "r²SCAN+SOC single point with band energies (6 atoms, 50 k-points, with a search for the band edges over many further k-points): 10 s on 16 vCPUs (AMD EPYC).", "Together these used 4.8 vCPU-minutes."]}}